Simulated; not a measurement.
{"formula": "Sr3Nb2MoO9", "space_group": "P-3m1", "property": "electric field gradients and quadrupole couplings", "method": {"name": "r²SCAN+U (U = 2.7 eV on Mo)", "program": "dft", "known_error": "In our tests on 74 crystals, none a known magnet or with a U, 83 quadrupole couplings lay typically 10% from the measured ones, but small ones can be far off, and in four salts with nearly degenerate d orbitals Fe's Mössbauer splittings were mostly 1.6 to 3 times too large."}, "notes": ["The gradients are those of the magnetic state, whose order, uneven filling of the orbitals or slight distortion can give a site a gradient or an asymmetry that the structure's symmetry forbids.", "The remaining notes are on the crystal's structure and ground state.", "r²SCAN+U can choose the wrong magnetic order, or give one to a crystal that really has none."], "caution": "Some of these results are doubtful; see the notes after them.", "structure": {"cell": {"a": 5.714, "c": 7.017}, "sites": [["Sr", "1a", 0, 0, 0], ["Sr", "2d", "1/3", "2/3", 0.3379], ["Nb", "2d", "1/3", "2/3", 0.8313], ["Mo", "1b", 0, 0, 0.5], ["O", "3e", 0.5, 0, 0], ["O", "6i", 0.1697, 0.8303, 0.673]], "relaxed_in": "r²SCAN+U (U = 2.7 eV on Mo)", "starting_structure": "a calculated one from the Alexandria database"}, "values": {"sites": null}, "ground_state": {"method": "r²SCAN+U", "program": "dft", "energy_above_hull_meV_per_atom": 52, "magnetic_order": "ferromagnetic"}, "notes_on_the_results": {"notes": ["The gradients are for atoms at rest. Vzz is the tensor's principal value of largest size, in 10²¹ V/m², and η its asymmetry. C_Q is the size of eQVzz/h, for ⁹³Nb, which has spin 9/2 and Q = −320 mb (Stone, IAEA, INDC(NDS)-0833, 2021). A site's number counts its element's sites in the structure's order. None is given as a value, since a gradient at Nb didn't settle.", "The gradient at Nb didn't settle, since its Vzz of about +0.29 changes by 0.08 on a coarser mesh of k-points.", "Vzz at other sites: Sr1 −0.53, Sr2 +0.39, Mo −0.41, O1 +0.41 (with η = 0.83, so of unsure sign), O2 +1.40.", "At another element's site that isn't called unsure, a coarser mesh of k-points may change the gradient by up to a quarter, or by 0.04 × 10²¹ V/m² where it is small.", "The remaining notes are on the crystal's structure and ground state.", "The lowest calculated mixture of competing phases rests on the fitted energy of Mo, with which that metal's compounds are usually off by 0.1 eV for each of its atoms, and seldom by over 0.3. Alloys and other metal-rich compounds of Mo are left out in r²SCAN+U, and one of them might lower the mixture.", "The Mo ions lie on a symmetry axis and, by a rough count from the net moment, may have their d level partly filled. Uniform strains that split it led to no clearly lower state, but no run started from a Jahn–Teller distortion that alternates from ion to ion. So r²SCAN+U could have missed a gap that needs such a distortion, or an order of the orbitals or charges.", "The electrons with a U may settle in several states, and this is the lowest that a search found in this cell.", "The ground state's Fermi level lies about 0.8 eV above a gap of about 0.6 eV, with 1 electron between them for every 15 atoms.", "The crystal comes out as a metal with its U, which suits insulators: a U favours moments, and an order of charges or orbitals that would open a gap can be missed."]}, "run_times": {"this_property": ["r²SCAN+U single point with electric field gradients, 2 runs (15 atoms, spin-polarised): 27 s (525 k-points) and 38 s (972 k-points) on 16 vCPUs."]}}